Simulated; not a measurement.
{"material": "amorphous Ge₄₀Ga₁₁Se₄₉", "nominal_atomic_percent": {"Ga": 11.0, "Ge": 40.0, "Se": 49.0}, "how_its_cells_were_made": "A learned potential (a NEP) cooled 6 melts of about 100 atoms (starting temperature 1200 K) at 0.7 K/ps, under 0.3 GPa, and another, PET-MAD, annealed them. VASP, in r²SCAN+rVV10 without spin, then relaxed each glass's atoms and volume at 0 K. The melts were cooled under a load, which was chosen to bring six trial glasses near their measured densities. So fast a quench leaves more disorder than a real glass has, and the composition may really crystallise or unmix.", "cell": "Number 5 of 6. One cell's values scatter about the glass's.", "atoms_in_the_cell": {"Ga": 10, "Ge": 39, "Se": 48}, "structure": {"method": "A learned potential's quench, last relaxed in r²SCAN+rVV10 by our DFT code.", "cubic_cell_side_angstrom": 13.532, "positions_angstrom": {"Ga": [[12.09, 2.85, 10.4], [5.7, 6.45, 10.2], [3.23, 6.91, 2.33], [8.11, 13.05, 2.98], [3.49, 4.38, 9.07], [13.26, 5.21, 8.24], [11.3, 3.81, 0.14], [6.45, 5.75, 0.5], [12.4, 11.96, 2.9], [8.5, 8.07, 8.73]], "Ge": [[12.65, 8.87, 6.46], [9.72, 0.11, 13.31], [4.52, 4.31, 4.02], [6.89, 3.33, 7.28], [11.83, 8.33, 10.33], [5.59, 9.79, 7.91], [11.48, 5.02, 6.51], [9.28, 3.85, 6.55], [1.54, 8.6, 13.11], [2.43, 6.09, 12.69], [5.07, 0.82, 8.96], [1.94, 9.77, 9.72], [11.92, 6.6, 3.4], [8.61, 10.71, 6.11], [5.33, 9.81, 3.03], [3.66, 3.88, 0.55], [11.44, 2.23, 3.21], [5.13, 1.82, 12.31], [9.8, 1.85, 5.13], [8.7, 11.05, 10.51], [13.17, 10.2, 13.12], [5.61, 13.15, 5.5], [9.59, 5.53, 3.02], [2.75, 12.42, 11.56], [4.37, 0.59, 2.57], [12.17, 13.19, 9.13], [8.97, 0.79, 8.22], [1.6, 10.49, 4.35], [10.15, 7.43, 13.09], [9.53, 11.11, 12.91], [9.17, 5.47, 11.5], [12.31, 0.37, 13.19], [3.41, 7.94, 6.18], [12.91, 13.29, 4.93], [1.99, 1.67, 6.58], [6.04, 12.04, 0.16], [11.01, 9.54, 0.63], [1.11, 13.42, 8.16], [0.92, 1.74, 4.29]], "Se": [[5.53, 5.33, 8.02], [2.35, 4.62, 2.55], [10.65, 13.2, 5.95], [4.02, 10.31, 5.19], [7.32, 8.48, 6.61], [4.2, 11.7, 1.66], [1.71, 8.69, 1.97], [11.49, 9.78, 3.01], [6.91, 12.11, 7.53], [0.5, 11.73, 6.44], [1.13, 7.95, 5.13], [10.85, 7.26, 5.81], [1.89, 4.21, 7.26], [13.17, 10.67, 10.72], [12.05, 6.07, 0.35], [4.53, 7.22, 0.28], [2.98, 12.04, 9.04], [10.39, 13.36, 2.23], [6.64, 8.66, 10.21], [13.19, 2.43, 0.6], [7.47, 1.24, 4.5], [4.75, 6.87, 4.21], [6.65, 4.85, 11.76], [5.32, 12.86, 11.52], [3.24, 6.49, 10.33], [4.51, 1.74, 6.6], [8.03, 5.08, 4.76], [12.63, 4.38, 4.46], [7.61, 10.81, 3.74], [13.35, 4.83, 10.58], [3.29, 9.94, 11.9], [5.88, 3.84, 1.87], [10.05, 3.08, 11.7], [0.34, 12.21, 0.86], [13.51, 7.68, 8.5], [9.61, 3.38, 1.85], [9.7, 13.28, 10.33], [11.53, 2.03, 8.23], [13.38, 0.85, 11.05], [10.26, 9.74, 8.92], [8.31, 7.0, 1.44], [3.17, 1.43, 0.46], [3.42, 2.3, 10.34], [7.37, 10.15, 0.12], [7.17, 2.22, 9.46], [7.12, 0.44, 0.92], [9.51, 5.96, 9.13], [2.44, 13.35, 3.91]]}}, "density": {"method": "The volume that VASP's r²SCAN+rVV10 gave after the learned potential's quench.", "known_error": "It was about 4% under the measured density in 32 chalcogenide glasses and films.", "g_per_cm3": 4.91}, "thermal_conductivity": {"method": "Calculated by the harmonic theory of Allen and Feldman, in r²SCAN+rVV10 without spin, by our plane-wave PAW DFT code. That relaxed the cell's atoms again at its volume, to 0.003 eV/Å, and found its force constants by perturbation theory, at 420 eV and Γ. They were interpolated to 4×4×4 wavevectors, with the long-ranged forces of the Born charges. A mode's diffusivity sums its couplings to the others by the heat flux, and we gave that sum's delta function a Gaussian's standard deviation of 0.45 meV, which is four spacings of the lower half of the modes. The modes have Bose–Einstein statistics, and the structure is frozen at every temperature. Anharmonicity, the long free paths of sound waves, any electrons' heat and a film's interfaces are left out.", "known_error": "It usually reads low, and it failed its check on changes. For about 35 chalcogenide glasses and films at room temperature, it gave a median of about 0.75 of the measured value, and 0.6 to 1.15 for eight in ten. Most bulk selenides read about 0.7, as did Ge₂Sb₂Te₅, the best-measured film, while one laboratory's films and two Te-rich glasses mostly read high. It followed the changes among bulk Ge–Ga–Se glasses, but among like tellurides it did worse than assuming none. Other temperatures are unchecked, and many such glasses soften or crystallise below 600 K.", "at_300_k_w_per_m_k": 0.224, "along_x_y_and_z_at_300_k_w_per_m_k": [0.219, 0.228, 0.226], "by_temperature_w_per_m_k": {"100 K": 0.194, "150 K": 0.211, "200 K": 0.219, "250 K": 0.222, "300 K": 0.224, "400 K": 0.227, "500 K": 0.228, "600 K": 0.228}}, "dielectric_response": {"method": "Perturbation theory in r²SCAN+rVV10 by our DFT code, on one shifted k-point, with the ions' part from the harmonic modes at Γ. One soft mode can dominate that part in a cell.", "known_error": "These weren't checked against measurements, and defect levels in a quenched cell's gap can inflate them. In 99 chalcogenide cells the electronic constant was a median 6% above that of a method in VASP, and the static one 9%. In this cell, the program warned that the k-points may be too few for this response.", "electronic_dielectric_constant": 11.7, "static_dielectric_constant": 22.4, "mean_born_charges_e": {"Ga": 2.53, "Ge": 2.05, "Se": -2.2}}, "run_times": ["r²SCAN+rVV10 relaxation, perturbation theory with a field and Allen–Feldman sums in our DFT code (97 atoms): 2,975 s on 16 vCPUs (AMD EPYC)."]}